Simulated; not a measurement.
{"formula": "ErRhGa", "space_group": "Pnma", "property": "plasma frequency and Fermi velocity", "method": {"name": "r²SCAN", "program": "Our DFT code and BoltzTraP2 26.3.1", "known_error": "In our tests on 28 metals, its plasma frequencies missed the measured ones by 13% in the median and were mostly too high, most of all in the magnets Fe and FeSn, at 1.7 and 2.6 times the measured."}, "notes": ["BoltzTraP2 interpolated the bands from 2790 irreducible k-points. The sums over the Fermi surface are at 300 K, without spin–orbit coupling. The plasma frequency is Drude's, unscreened. All electrons are taken to have one mean free path λ, which isn't calculated. Correlations that make electrons heavier are left out.", "The remaining notes are on the crystal's structure and ground state.", "Er is calculated as trivalent, with its 4f electrons held in the core, so their moment and levels are left out. Its PAW file is pslibrary's, regenerated with an added f projector that was set by agreement with VASP."], "caution": "The crystal's structure or ground state is in some doubt; see the notes after the results.", "values": {"plasma_frequency_eV": 3.87, "rms_fermi_velocity_1e5_m_per_s": 4.39, "resistivity_times_mean_free_path_1e-16_ohm_m2": 15.5, "lowest_plasma_frequency_eV": 2.15, "highest_plasma_frequency_eV": 5.08, "resistivity_times_mean_free_path_along_best_axis_1e-16_ohm_m2": 9.42, "resistivity_times_mean_free_path_along_worst_axis_1e-16_ohm_m2": 46.1}, "structure": {"cell": {"a": 6.708, "b": 4.243, "c": 7.716}, "sites": [["Er", "4c", 0.0294, 0.25, 0.186], ["Rh", "4c", 0.2658, 0.25, 0.8853], ["Ga", "4c", 0.1506, 0.25, 0.5661]], "relaxed_in": "r²SCAN", "starting_structure": "a calculated one from the Materials Project"}, "ground_state": {"method": "r²SCAN", "program": "our DFT code", "energy_above_hull_meV_per_atom": 0, "magnetic_order_without_4f_moments": "none"}, "notes_on_the_results": {"notes": ["The plasma frequency is 5.08 eV along b, 3.81 along a and 2.15 along c, with a root mean square of 3.87. On their own k-mesh, these sums have 0.55 states per eV and atom at the Fermi level.", "The resistivity times λ is 9.42 × 10⁻¹⁶ Ω m² along b, 15.3 along a and 46.1 along c, with a harmonic mean of 15.5.", "The remaining notes are on the crystal's structure and ground state.", "Learned potentials relaxed some other structures of this formula and put them higher, and DFT didn't calculate them, so one may still be lower."]}, "run_times": {"this_property": ["Our DFT code, r²SCAN single point with band energies, 11 runs (12 atoms, 224 k-points): from 11 s (bands at 168 k-points) to 52 s (bands at 930 k-points) on 16 vCPUs (AMD EPYC), summing to 5.2 min.", "BoltzTraP2, band interpolation and Boltzmann transport, 5 runs (12 atoms, 7 bands): from 6 s (69 irreducible k-points) to 71 s (2,790 irreducible k-points) on 4 vCPUs (Intel Xeon), summing to 1.8 min.", "Together these used 90 vCPU-minutes."]}}